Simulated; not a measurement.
{"formula": "Ti2IrAl", "space_group": "F-43m", "property": "magnetic moments under pressure", "method": {"name": "r²SCAN, from cells of slightly less and more volume with the shape and atoms relaxed, at 0 K", "program": "dft", "known_error": "In our tests of r²SCAN on three strongly magnetic metals, the net moment's fall with pressure was within 12% of the measured one in two of them, but three times too small in YFe₂, and in 29 crystals whose d ln m/d ln V was 1 or more, another meta-GGA found no magnetic order in half, and typically differed by a factor of two in the rest."}, "notes": ["The values leave out spin–orbit coupling.", "The remaining notes are on the crystal's structure and ground state.", "r²SCAN can give a metal moments that are too large, or that the real one lacks, and can choose the wrong order."], "values": {"log_moment_slope_with_log_volume": 0.57, "hydrostatic_bulk_modulus_GPa": 179}, "structure": {"cell": {"a": 6.223}, "sites": [["Ti", "4a", 0, 0, 0], ["Ti", "4c", 0.25, 0.25, 0.25], ["Ir", "4b", 0.5, 0.5, 0.5], ["Al", "4d", 0.75, 0.75, 0.75]], "relaxed_in": "r²SCAN", "starting_structure": "a calculated one from the Open Quantum Materials Database"}, "ground_state": {"method": "r²SCAN", "program": "dft", "energy_above_hull_meV_per_atom": 62, "magnetic_order": "ferromagnetic"}, "notes_on_the_results": {"notes": ["With 2% less and more volume (steps of 0.02 in ln V), and the shape and atoms relaxed, in the same magnetic order, the pressure changes by +3.73 and −3.42 GPa, which is a bulk modulus of 179 GPa.", "The integral of the spin density's size, which is 0.59 μB per atom, changes by −1.09% when squeezed and by +1.18% when stretched, so d ln m/d ln V is 0.57. The net moment changes by −0.002 and +0.003 μB per formula unit."]}, "run_times": {"this_property": ["r²SCAN relaxation in a fixed cell, 3 runs (4 atoms, 15×15×15 k-mesh, spin-polarised, 1 step): 7 to 9 s each on 16 vCPUs (AMD EPYC), summing to 24 s."]}}